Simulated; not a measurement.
{"material": "amorphous SiO₂", "defect": "Ba in place of Si", "method": "These results are calculated by density functional theory, in the hybrid HSE06 unless a key names another functional. The film is modelled by 6 periodic cells, with no surface, which were chosen from 12 for a low energy, a wide gap and few dangling bonds. First the learned potential PET-MAD-S 1.6 quenched them from the melt at about 80 K/ps, with springs to keep hot anions from pairing. r²SCAN then aged each by keeping whichever of over 100 local disturbances lowered it, and r²SCAN+rVV10 relaxed it to zero stress. Plain r²SCAN then relaxed its atoms once more. Each site is a random Si atom of a cell. The film only relaxes about the defect, and isn't melted or annealed with it, so an impurity that was there during growth may be bonded otherwise. Our plane-wave PAW DFT code relaxed each charge at fixed volume and spin, first in r²SCAN (500 eV) from distorted starts and from the neighbouring charges' structures, and then in HSE06 (450 eV) from the best of those, at the k-point (¼, ¼, ¼), with Γ too for the band edges. Spin–orbit coupling and zero-point motion are left out. Charged cells have Kumagai and Oba's correction, and vertical levels that of Gake et al., both in our own code, with the film's dielectric constants from perturbation theory in r²SCAN, at Γ in one to three of its cells. A carrier that is trapped away from the defect gets a point charge of its own, even in a neutral cell. Where such a neutral has one pair and no spin, the defect's point charge is shifted by the dipole of the ions' moves. With a distant carrier the correction is rough, and can be off by more than the error stated below.", "known_error": "In our tests, mostly on vacancies, H and main-group guests in oxides and nitrides, a site's thermodynamic level in HSE06 moved by 0.05 eV in VASP at the same structures (root mean square), by 0.2 in a cell four times as large, and by 0.2 with 60% more starts, which moved a mean of six sites by 0.1. Most hardly moved, and a few by 1 eV or more. Those starts moved HSE06's vertical levels by 0.4 eV, and formation energies in both HSE06 and r²SCAN by 0.2, apart from two sites in Si₃N₄. Where we compared them, HSE06's gaps of such cells lay from about 1.5 eV under measured ones (SiO₂ and AlN) to about 1 over (Nb₂O₅), so whether a level near an edge is in a real film's gap isn't settled.", "check_against_measurements": "In HSE06, eleven vertical levels in amorphous oxides were 0.9 eV from measured absorption, photoemission and detrapping energies (root mean square), which misses our bar of 0.6, though an absorption also has the attraction that these leave out. The error in a change was 1.2 eV, against 2.1 for predicting none. HSE06's thermodynamic levels in two silicate glasses failed against redox potentials in melts: under 80% of pairs were in order, and changes were worse than predicting none. A melt compensates each charge and these cells don't, and the errors follow the defect's charge, by about 1 eV for each unit.", "warnings": ["Some of these results are doubtful; see the notes after them."], "definitions": "A level is the Fermi level at which two relaxed charges are equal in energy, whatever barrier lies between them. A vertical level keeps the atoms of its first charge, and has no attraction between electron and hole. Each method's edges are its own highest filled and lowest empty levels of the same cell with nothing added. They can be tail states, and they and the film's own traps can lie on the miscoordinated atoms that a fast quench leaves. U is the level at which a charge gains an electron less that at which it loses one. It is given only at sites where every carrier is on or beside the defect, and the spin on the Ba changes in both steps with no bond between anions made or broken, so its mean needn't be the difference of the mean levels. A carrier counts as spread if under about half of it lies in a sphere of 15 atoms' volume. So small a cell can't hold a shallow, hydrogen-like state. A state with no unpaired electron is spin-restricted. Each method has its own state of each charge, which is the lowest that it found before any correction, except that one with a spread carrier has to be 0.7 eV lower to count, and one with a carrier trapped elsewhere 0.5 eV. Charges that weren't tried can be lower, as the film itself can trap further carriers. A bond is any contact within 0.45 Å of the covalent radii's sum that no third atom bridges at over 80°. But two cations, or two anions, that have two N or O neighbours in common count as bonded only if they share a filled orbital near the gap. Formation energies have the Fermi level at the method's own valence edge, and exchange atoms with bcc Ba and Si. They leave out what the glass itself gained, where undoing the defect shows a gain. If the Ba held all the change, its formal valence would be the charge plus 4. An atom's spin or share is that in its Voronoi cell. Where a state lists contacts between the film's cations, two that have an N or O neighbour in common appear only if they share a filled orbital near the gap. A real bond can be missing from that list.", "charges_tried": ["0", "−1", "−2"], "site": "3 of 6", "place_angstrom": [9.55, 11.15, 9.48], "bonds_of_the_Si_that_was_there_in_r2scan": "O at 1.59, O at 1.61, O at 1.62, O at 1.64 Å", "the_host_cells_atoms_by_number_of_bonds_in_r2scan": {"O": {"2": 72}, "Si": {"4": 36}}, "structure_before_relaxing_made_from_the_r2scan_host": {"lattice_angstrom": [[11.573, 0.278, -0.173], [0.278, 11.647, -0.398], [-0.173, -0.398, 12.012]], "positions_angstrom": {"O1": [11.55, 1.8, 0.83], "O2": [6.22, 11.76, 7.34], "O3": [9.06, 4.94, 7.55], "O4": [9.46, 1.67, 4.5], "O5": [2.82, 9.29, 10.07], "O6": [7.83, 0.16, 9.58], "O7": [5.97, 9.45, 3.18], "O8": [5.04, 8.09, 9.3], "O9": [9.36, 8.62, 0.98], "O10": [10.92, 0.62, 6.37], "O11": [7.13, 5.08, 9.16], "O12": [0.29, 8.32, 0.13], "O13": [6.18, 2.17, 6.28], "O14": [11.46, 4.52, 8.47], "O15": [6.84, 6.25, 6.73], "O16": [9.42, 6.23, 2.07], "O17": [9.95, 2.42, 8.13], "O18": [7.97, 3.73, 5.26], "O19": [4.25, 6.67, 6.3], "O20": [4.4, 7.66, 2.12], "O21": [3.64, 11.32, 11.55], "O22": [7.16, 9.54, 8.37], "O23": [1.06, 10.72, 11.32], "O24": [9.03, 8.34, 3.58], "O25": [0.81, 1.28, 8.5], "O26": [10.84, 4.31, 1.14], "O27": [2.21, 3.88, 9.85], "O28": [11.27, 8.5, 5.04], "O29": [9.69, 3.98, 3.41], "O30": [7.28, 8.12, 10.61], "O31": [9.84, 0.25, 11.17], "O32": [7.1, 7.46, 2.0], "O33": [9.38, 9.54, 9.69], "O34": [6.67, 11.41, 4.75], "O35": [1.03, 6.26, 1.43], "O36": [5.77, 2.05, 1.22], "O37": [2.91, 9.65, 0.79], "O38": [0.55, 5.64, 10.83], "O39": [10.62, 11.47, 8.32], "O40": [3.7, 2.53, 2.79], "O41": [3.81, 9.52, 7.5], "O42": [4.88, 0.26, 3.14], "O43": [10.87, 10.9, 0.81], "O44": [11.3, 9.16, 2.58], "O45": [2.97, 0.24, 9.46], "O46": [2.83, 4.79, 7.46], "O47": [3.2, 2.32, 7.94], "O48": [2.83, 7.27, -0.07], "O49": [8.33, 0.5, 6.56], "O50": [5.54, 6.06, 10.92], "O51": [5.14, 8.74, -0.09], "O52": [2.07, 9.24, 5.57], "O53": [10.55, 3.68, 5.95], "O54": [6.18, 2.53, 3.71], "O55": [4.28, 10.4, 4.9], "O56": [2.76, 7.27, 8.41], "O57": [4.34, 1.89, 10.96], "O58": [8.51, 7.28, 8.47], "O59": [1.81, 7.33, 3.75], "O60": [1.57, 6.69, 6.22], "O61": [5.64, 11.17, 9.85], "O62": [9.91, 10.68, 4.3], "O63": [0.06, 3.0, 11.02], "O64": [4.72, 4.18, 9.17], "O65": [2.75, 4.99, 2.92], "O66": [5.87, 7.0, 4.3], "O67": [11.7, 5.56, 3.37], "O68": [1.82, 3.33, 1.11], "O69": [5.49, 4.56, 5.28], "O70": [2.43, 0.01, 6.89], "O71": [6.23, 3.59, 11.29], "O72": [4.28, 4.17, 0.85], "Si73": [10.28, 3.91, 7.55], "Si74": [2.54, 10.13, 11.44], "Si75": [1.23, 6.99, 0.02], "Si76": [10.85, 9.31, 1.02], "Si77": [2.36, 0.97, 8.18], "Si78": [3.82, 8.29, 0.74], "Si79": [5.73, 7.65, 10.69], "Si80": [1.28, 7.89, 5.18], "Si81": [9.57, 0.42, 5.51], "Si82": [10.37, 9.19, 3.91], "Si83": [8.11, 8.6, 9.3], "Si84": [7.85, 5.89, 7.96], "Si85": [3.59, 8.6, 8.82], "Si86": [5.63, 6.13, 5.65], "Si87": [6.75, 11.07, 8.69], "Si88": [8.7, 7.67, 2.13], "Si89": [5.91, 4.7, 10.13], "Si90": [0.65, 4.19, 10.08], "Si91": [2.87, 6.34, 7.09], "Si92": [5.47, 10.8, 3.89], "Si93": [10.89, 1.11, 7.92], "Si94": [5.82, 7.87, 2.92], "Si95": [3.24, 10.19, 6.12], "Si96": [6.72, 0.65, 6.44], "Si97": [4.03, 0.35, 10.66], "Si98": [0.32, 3.05, 0.6], "Si99": [9.45, 3.27, 4.8], "Si100": [10.43, 5.05, 2.49], "Si101": [5.29, 3.13, 0.09], "Si102": [1.47, 5.98, 2.95], "Si103": [3.26, 3.78, 8.63], "Si104": [3.12, 3.77, 1.92], "Si105": [5.14, 1.8, 2.71], "Si106": [6.44, 3.27, 5.12], "Si107": [11.2, 0.36, 0.21], "Ba108": [9.55, 11.15, 9.48]}}, "gap_in_hse06_ev": 7.48, "gap_in_r2scan_ev": 6.37, "levels": [{"charges": "0/−1", "above_valence_edge_in_hse06_ev": 4.6, "below_conduction_edge_in_hse06_ev": 2.88, "above_valence_edge_in_r2scan_ev": 3.46, "notes_on_hse06": ["Here a carrier lies mainly on the film's atoms beyond the defect's first neighbours at charge 0 and −1, in a trap that the film has anyway or that the defect made."]}, {"charges": "−1/−2", "above_valence_edge_in_hse06_ev": 3.83, "below_conduction_edge_in_hse06_ev": 3.65, "above_valence_edge_in_r2scan_ev": 3.06, "notes_on_hse06": ["Here a carrier lies mainly on the film's atoms beyond the defect's first neighbours at charge −1, in a trap that the film has anyway or that the defect made."]}, {"charges": "0/−2", "above_valence_edge_in_hse06_ev": 4.21, "below_conduction_edge_in_hse06_ev": 3.27, "above_valence_edge_in_r2scan_ev": 3.26, "notes_on_hse06": ["Here a carrier lies mainly on the film's atoms beyond the defect's first neighbours at charge 0, in a trap that the film has anyway or that the defect made."]}], "states_in_hse06": [{"charge": "0", "unpaired_electrons": 0, "carriers": "some trapped elsewhere in the film", "lowest_of_the_charges_tried_at_fermi_levels": "below 4.21 eV", "correction_included_in_hse06_ev": 0.06, "bonds_of_the_added_Ba": "O at 2.29, O at 2.47, O at 2.82, O at 2.94, O at 3.04, O at 3.09 Å", "new_bonds_between_anions": ["O1–O44 at 1.44 Å"], "trapped_pairs": [{"what": "two holes, in a new bond", "mainly_on": [{"atom": "O1", "from_the_added_atom_angstrom": 5.2, "bonds": "O at 1.44, Si at 1.68 Å"}, {"atom": "O44", "from_the_added_atom_angstrom": 6.2, "bonds": "O at 1.44, Si at 1.68 Å"}]}], "unpaired_electrons_tried_in_either_method": [0, 2], "starts": {"HSE06": 5, "r²SCAN": 26}, "largest_force_ev_per_angstrom": 0.013, "relaxed_positions_of_atoms_that_moved_over_0.15_angstrom": {"O1": [11.34, -0.08, 2.53], "O2": [6.22, 11.54, 7.33], "O3": [9.1, 5.14, 7.62], "O4": [9.77, 1.73, 4.85], "O6": [7.12, 0.89, 9.89], "O9": [9.44, 8.31, 0.57], "O10": [10.75, 0.4, 6.98], "O12": [0.34, 8.35, -0.22], "O13": [6.05, 2.09, 6.26], "O15": [6.73, 6.09, 6.73], "O17": [9.87, 2.64, 8.19], "O18": [7.98, 3.62, 5.38], "O20": [4.54, 7.56, 2.12], "O22": [7.68, 9.94, 8.82], "O23": [1.12, 10.69, 11.8], "O24": [9.32, 8.77, 3.1], "O25": [0.78, 1.61, 8.43], "O28": [11.41, 8.63, 4.58], "O31": [10.9, 1.32, 12.66], "O32": [7.24, 7.56, 2.04], "O33": [9.64, 8.68, 10.1], "O35": [0.84, 6.4, 1.43], "O37": [3.03, 9.59, 0.92], "O39": [10.71, 12.26, 9.32], "O41": [3.67, 9.59, 7.5], "O43": [10.37, 10.77, -0.01], "O44": [11.55, 10.17, 2.45], "O45": [2.77, 0.31, 9.46], "O49": [8.25, 0.66, 6.7], "O50": [5.4, 6.06, 10.79], "O52": [2.17, 9.3, 5.37], "O53": [10.59, 3.93, 6.01], "O55": [4.33, 10.6, 4.98], "O57": [4.4, 1.76, 10.84], "O58": [8.18, 7.41, 8.35], "O59": [1.95, 7.26, 3.65], "O60": [1.54, 6.84, 6.15], "O61": [5.38, 10.91, 9.7], "O62": [9.92, 10.82, 4.54], "O65": [2.68, 4.94, 2.69], "O68": [1.68, 2.93, 1.29], "O70": [2.27, 0.06, 6.88], "O72": [4.05, 3.97, 0.66], "Si73": [10.3, 4.09, 7.6], "Si74": [2.58, 10.08, 11.58], "Si76": [10.39, 9.19, -0.41], "Si80": [1.38, 7.96, 5.0], "Si81": [9.61, 0.48, 5.86], "Si82": [10.54, 9.65, 3.68], "Si83": [8.18, 8.57, 9.46], "Si87": [6.74, 11.27, 8.86], "Si88": [8.86, 7.73, 1.96], "Si93": [10.85, 1.26, 8.37], "Si97": [3.93, 0.25, 10.57], "Si98": [0.22, 2.91, 0.65], "Si99": [9.51, 3.32, 4.95], "Si101": [5.21, 3.04, -0.01], "Si104": [3.04, 3.6, 1.87], "Si107": [11.29, 0.1, 0.86], "Ba108": [9.09, 13.81, 10.36]}}, {"charge": "−1", "unpaired_electrons": 1, "carriers": "some trapped elsewhere in the film", "correction_included_in_hse06_ev": 0.45, "bonds_of_the_added_Ba": "O at 2.30, O at 2.44, O at 2.78, O at 2.85, O at 3.04, O at 3.20 Å", "atoms_with_most_spin": [{"atom": "O1", "spin": 0.6, "from_the_added_atom_angstrom": 5.1, "bonds": "Si at 1.60 Å"}, {"atom": "O44", "spin": 0.36, "from_the_added_atom_angstrom": 6.2, "bonds": "Si at 1.59 Å"}], "other_minima": [{"uncorrected_energy_over_this_in_hse06_ev": 0.21, "unpaired_electrons": 1}], "unpaired_electrons_tried_in_either_method": [1], "starts": {"HSE06": 4, "r²SCAN": 11}, "largest_force_ev_per_angstrom": 0.027, "relaxed_positions_of_atoms_that_moved_over_0.15_angstrom": {"O1": [11.65, 0.24, 2.53], "O2": [6.27, 11.49, 7.31], "O3": [9.12, 5.14, 7.57], "O4": [9.69, 1.71, 4.74], "O6": [7.11, 0.87, 9.88], "O9": [9.37, 8.44, 0.7], "O10": [10.81, 0.46, 6.82], "O12": [0.3, 8.37, -0.15], "O17": [9.9, 2.64, 8.15], "O22": [7.65, 9.9, 8.87], "O23": [1.11, 10.68, 11.73], "O24": [9.22, 8.56, 3.33], "O25": [0.79, 1.62, 8.38], "O28": [11.36, 8.61, 4.78], "O30": [7.19, 8.0, 10.67], "O31": [10.97, 1.36, 12.48], "O33": [9.62, 8.77, 10.27], "O35": [0.83, 6.31, 1.37], "O37": [3.05, 9.62, 0.92], "O39": [10.7, 12.17, 9.14], "O43": [10.4, 10.9, 0.08], "O44": [11.39, 9.78, 2.37], "O45": [2.76, 0.33, 9.48], "O49": [8.29, 0.61, 6.66], "O50": [5.39, 6.02, 10.77], "O52": [2.19, 9.25, 5.39], "O53": [10.59, 3.89, 5.94], "O55": [4.34, 10.58, 4.99], "O57": [4.4, 1.77, 10.87], "O58": [8.31, 7.4, 8.44], "O61": [5.36, 10.92, 9.68], "O62": [9.9, 10.75, 4.47], "O65": [2.66, 4.95, 2.71], "O68": [1.71, 3.02, 1.18], "O72": [4.12, 4.02, 0.68], "Si73": [10.32, 4.08, 7.53], "Si74": [2.57, 10.09, 11.59], "Si76": [10.38, 9.3, -0.23], "Si80": [1.33, 7.95, 5.03], "Si81": [9.62, 0.43, 5.74], "Si82": [10.53, 9.5, 3.67], "Si83": [8.21, 8.57, 9.55], "Si87": [6.74, 11.24, 8.86], "Si88": [8.81, 7.71, 2.03], "Si93": [10.86, 1.25, 8.24], "Si97": [3.93, 0.26, 10.58], "Si104": [3.04, 3.64, 1.85], "Si107": [11.39, 0.17, 0.95], "Ba108": [9.19, 13.66, 10.35]}}, {"charge": "−2", "unpaired_electrons": 0, "lowest_of_the_charges_tried_at_fermi_levels": "above 4.21 eV", "correction_included_in_hse06_ev": 1.15, "bonds_of_the_added_Ba": "O at 2.37, O at 2.45, O at 2.65, O at 2.70, O at 2.78, O at 2.96 Å", "unpaired_electrons_tried_in_either_method": [0], "starts": {"HSE06": 2, "r²SCAN": 8}, "largest_force_ev_per_angstrom": 0.018, "relaxed_positions_of_atoms_that_moved_over_0.15_angstrom": {"O1": [12.14, 0.49, 2.59], "O2": [6.53, 11.32, 7.28], "O6": [7.3, 0.81, 9.85], "O9": [9.05, 8.54, 0.85], "O10": [11.07, 0.71, 6.18], "O11": [7.13, 5.16, 9.34], "O12": [0.23, 8.25, -0.04], "O13": [6.33, 1.98, 6.4], "O15": [6.87, 6.32, 6.91], "O19": [4.27, 6.68, 6.45], "O22": [7.76, 9.84, 9.06], "O23": [1.1, 10.75, 11.71], "O25": [0.98, 1.72, 8.05], "O27": [2.23, 3.74, 9.76], "O28": [11.41, 8.63, 4.66], "O29": [9.55, 4.07, 3.41], "O30": [7.16, 7.91, 10.76], "O31": [10.92, 1.35, 12.43], "O32": [7.06, 7.29, 2.16], "O33": [9.58, 8.98, 10.7], "O34": [6.86, 11.35, 4.68], "O35": [0.94, 6.15, 1.34], "O37": [3.0, 9.65, 0.94], "O38": [0.7, 5.61, 10.75], "O39": [11.32, 11.62, 8.31], "O40": [3.6, 2.38, 2.77], "O41": [3.67, 9.51, 7.55], "O43": [10.56, 10.97, 0.45], "O44": [11.08, 9.18, 2.07], "O45": [2.81, 0.42, 9.46], "O47": [3.46, 2.35, 7.83], "O49": [8.54, 0.38, 6.5], "O50": [5.3, 6.03, 10.92], "O52": [2.23, 9.25, 5.37], "O53": [10.47, 3.83, 5.92], "O54": [5.98, 2.57, 3.88], "O55": [4.48, 10.4, 5.05], "O57": [4.49, 1.75, 10.93], "O58": [8.55, 7.34, 8.7], "O59": [1.89, 7.21, 3.63], "O61": [5.4, 10.96, 9.61], "O62": [10.02, 10.77, 4.05], "O65": [2.62, 4.81, 2.82], "O66": [5.84, 6.89, 4.44], "O68": [1.64, 3.03, 1.11], "O69": [5.49, 4.48, 5.63], "O72": [4.08, 3.95, 0.77], "Si74": [2.55, 10.12, 11.6], "Si76": [10.47, 9.3, 0.41], "Si77": [2.45, 1.1, 8.05], "Si80": [1.38, 7.94, 5.0], "Si81": [9.72, 0.43, 5.36], "Si82": [10.44, 9.3, 3.53], "Si83": [8.33, 8.52, 9.83], "Si84": [7.88, 5.97, 8.15], "Si86": [5.66, 6.09, 5.85], "Si87": [6.85, 11.21, 8.88], "Si93": [11.14, 1.18, 7.74], "Si94": [5.81, 7.76, 3.06], "Si96": [6.93, 0.46, 6.46], "Si98": [0.15, 2.95, 0.51], "Si104": [2.95, 3.54, 1.87], "Si106": [6.4, 3.18, 5.31], "Si107": [11.6, 0.3, 1.18], "Ba108": [9.8, 11.69, 10.13]}}], "notes_on_the_results": {"warnings": ["HSE06 often shares a hole between two O in silica, as at five of our six sites of Al there, where spin resonance finds it on one."]}}